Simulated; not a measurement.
{"formula": "AgHgAlF6", "space_group": "P-31c", "property": "spin–orbit splittings at the band edges", "method": {"name": "r²SCAN with spin–orbit coupling", "program": "dft", "known_error": "In our tests on 11 semiconductors with no atom heavier than tellurium, r²SCAN's split-off energies were typically 5% under the measured ones (in Carrier and Wei, arXiv:cond-mat/0403409), while its gaps are usually too narrow, and its spin splittings have had only one test against measurement (Sakano et al., arXiv:1205.3005)."}, "notes": ["The bands, and so the gap, were made self-consistent with spin–orbit coupling, with no atom moved.", "The crystal has an inversion, which with time reversal keeps every level twofold, so no band's spins are split.", "Coordinates of k are in the reciprocal axes of the conventional cell.", "The remaining notes are on the crystal's structure and ground state.", "r²SCAN puts Cu's and Ag's filled d levels too high, so such a compound's gap is typically 1 to 2 eV too narrow, and can close."], "structure": {"cell": {"a": 5.641, "c": 9.128}, "sites": [["Ag", "2b", 0, 0, 0], ["Hg", "2c", "1/3", "2/3", 0.25], ["Al", "2d", "2/3", "1/3", 0.25], ["F", "12i", 0.0648, 0.4042, 0.6378]], "relaxed_in": "r²SCAN", "starting_structure": "a calculated one from the Alexandria database"}, "values": {"r²SCAN_gap_without_the_coupling_eV": 1.37, "r²SCAN_gap_with_the_coupling_eV": 1.27, "valence_top_at": "near k = (0.33, 0.33, 0.33)", "conduction_bottom_at": "Γ", "valence_spin_splitting_meV": 0, "valence_spin_splitting_coefficient_α_eV_Å": 0, "conduction_spin_splitting_meV": 0, "conduction_spin_splitting_coefficient_α_eV_Å": 0}, "ground_state": {"method": "r²SCAN", "program": "dft", "energy_above_hull_meV_per_atom": 50, "magnetic_order": "none"}, "notes_on_the_results": {"notes": ["Without the coupling, neither edge is a threefold level that lies clear of the other bands, so no split-off energy is given."]}, "run_times": {"this_property": ["r²SCAN+SOC single point with band energies (18 atoms, 48 k-points, with a search for the band edges over many further k-points): 11 s on 16 vCPUs (Intel Xeon)."]}}